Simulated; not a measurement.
{"formula": "InVF4", "space_group": "C2/c", "property": "relaxed structure and formation energy", "method": {"name": "r²SCAN+U (U = 1 eV on V)", "program": "dft", "known_error": "On oxides and halides with a U in our tests, it missed measured formation enthalpies by 0.03 eV per atom and volumes by 1% on average. Its competing phases and elements may have used any of our builds. Put on one zero, their energies agreed within 0.13 meV per atom in nine of ten, but about one magnetic run in fifty ended in another state."}, "notes": ["A learned potential took the relaxation's first steps, and DFT finished it. No distortion of lower symmetry was looked for, except any that an order of spins or orbitals brings, so the crystal may be unstable against one.", "The hull is built from a list of measured and predicted phases of these elements, in the same method. Most of those were relaxed by a learned potential and then loosely by DFT, which in a few left the potential's cell as it was.", "The energies of the metals with a U, and of O₂, F₂ and Cl₂, each have a shift that is fitted to measured formation enthalpies.", "In our tests on fluorides of Cr and Co, the method favoured the metal's higher valence by about 0.2 eV per metal atom, which bears on the energy above the hull.", "A label such as F1 counts that element's sites, in the structure's order.", "The formation energy is relative to tetragonal In, V's fitted energy and F₂'s fitted energy.", "Our list of phases has no other structure of this formula, so none was compared.", "In our tests on five chlorides and bromides, the gap in r²SCAN with a U was up to 1.5 eV too narrow. We have tested no fluoride, whose gap may be several eV too narrow.", "r²SCAN+U can choose the wrong magnetic order, or give one to a crystal that really has none."], "caution": "Some of these results are doubtful; see the notes after them.", "values": {"formation_energy_eV_per_atom": -2.759, "energy_above_hull_meV_per_atom": 0, "band_gap_eV": 1.06, "gap_is_direct": false, "least_direct_gap_eV": 1.1, "density_g_per_cm3": 4.53, "volume_Å3_per_atom": 14.77, "magnetic_order": "antiferromagnetic", "kind_of_order_is_decided_in_this_method": true, "net_moment_μB_per_formula_unit": 0.0, "dimensions_of_bonding": 3, "is_polar": false, "nearest_neighbours_Å": {"V–F": 1.9, "In–F": 2.47}, "neighbours": {"In": "4 F (2 at 2.47 and 2 at 2.72 Å) [InF₄, all to one side, with angles of 70, 75, 84 and 147°; 4 more F at 3.19 to 3.26 Å]", "V": "6 F (2 at 1.90, 2 at 1.93 and 2 at 2.01 Å) [VF₆ octahedron]", "F1": "1 V at 1.90 Å and 2 In at 2.47 and 2.72 Å", "F2": "2 V at 1.93 and 2.01 Å (143° apart)"}, "shortest_distances_of_other_pairs_Å": {"In–In": 3.63, "V–V": 3.74, "In–V": 3.96}, "lowest_mixture_of_other_formulas": [{"formula": "VF3", "space_group": "R-3c", "share_of_atoms": 0.667, "formation_energy_eV_per_atom": -3.192}, {"formula": "InF2", "space_group": "C2/c", "share_of_atoms": 0.25, "formation_energy_eV_per_atom": -2.512, "structure_is_from": "Alexandria"}, {"formula": "In", "share_of_atoms": 0.083}], "energy_above_that_mixture_meV_per_atom": -3}, "structure": {"cell": {"a": 13.287, "b": 5.118, "c": 5.466, "beta": 107.52}, "sites": [["In", "4e", 0, 0.2329, 0.25], ["V", "4c", 0.25, 0.25, 0], ["F", "8f", 0.1106, 0.3847, 0.9284], ["F", "8f", 0.2089, 0.0555, 0.6817]], "relaxed_in": "r²SCAN+U (U = 1 eV on V)", "before_relaxation": {"source": "a calculated one from the Alexandria database", "space_group": "C2/c", "cell": {"a": 13.522, "b": 5.166, "c": 5.646, "beta": 105.98}, "sites": [["In", "4e", 0, 0.2359, 0.25], ["V", "4c", 0.25, 0.25, 0], ["F", "8f", 0.1105, 0.382, 0.9339], ["F", "8f", 0.2093, 0.0437, 0.6775]]}}, "notes_on_the_results": {"notes": ["Through its 4 F, In shares edges with 2 In, and corners with 4 V. Through its 6 F, V shares corners with 4 In and 4 V (V–F–V 143°).", "The relaxed crystal is itself among the listed phases, one from Alexandria.", "Occupations of the d shells' natural orbitals, out of 1 for each spin, with U = 1 eV on V: V, majority 0.99 × 2, 0.23, 0.16, 0.12 and minority 0.19, 0.15, 0.10, 0.07, 0.06.", "The electrons with a U may settle in several states, and this is the lowest that a search found in this cell.", "The band gap is indirect, from the zone-boundary point k = (1, 0, 0) to Γ. The least direct gap lies at the zone-boundary point k = (1, 0, 0). Here k is in the reciprocal axes of the conventional cell."]}, "run_times": {"relaxation_and_ground_state": ["The learned potential PET-OMat, first guess at the structure, which DFT may not use (12 atoms): 11 s on 4 vCPUs (AMD EPYC).", "r²SCAN+U single point, 10 runs (12 atoms): from 10 s (32 k-points, spin-polarised, light settings) to 37 s (48 k-points, spin-polarised) on 4 vCPUs (AMD EPYC), summing to 3.8 min.", "r²SCAN+U single point, 9 runs (spin-polarised): from 11 s (24 atoms, 60 k-points, light settings) to 22 s (12 atoms, 256 k-points) on 16 vCPUs (AMD EPYC), summing to 2.2 min.", "r²SCAN+U search for the lowest filling of the orbitals, 2 runs (12 atoms, 15 k-points, spin-polarised, light settings): 12 s to 2.5 min each on 4 vCPUs (AMD EPYC).", "r²SCAN+U relaxation, 3 runs (12 atoms, spin-polarised): from 18 s (120 k-points, 10 steps) to 58 s (243 k-points, 8 steps) on 16 vCPUs (AMD EPYC), summing to 95 s.", "r²SCAN+U single point with band energies, 2 runs (12 atoms, 243 k-points, spin-polarised): 16 s (bands at 46 k-points) and 21 s (bands at 195 k-points) on 16 vCPUs (AMD EPYC).", "Together these used 97 vCPU-minutes."]}}